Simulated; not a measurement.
{"formula": "Hg(ClO4)2·6H2O", "space_group": "P-3m1", "property": "refractive index and optical absorption", "method": {"name": "r²SCAN+rVV10 by independent particles, moved to HSE06's gap, without excitons, local fields, phonons or spin–orbit coupling", "program": "dft", "known_error": "In our tests on three crystals of molecules or rare-gas atoms the refractive index was 6 to 9% too high, partly because their relaxed cells are denser than the measured ones."}, "notes": ["If p, d or f levels of Hg form a band edge, spin–orbit coupling mixes them, which can brighten a weak or forbidden transition, though not one that parity forbids, and can shrink the spread between polarisations.", "The onsets rest on HSE06's gap, which is too narrow in such crystals, and leave out excitons, which lower a real edge and so take back much of that error, or reverse it. In our two tests, that gap lay 0.3 and 0.4 eV above the measured edge of absorption.", "The remaining notes are on the crystal's structure and ground state.", "In a crystal of molecules, the gap in r²SCAN+rVV10 was typically 35 to 45% narrower than by G₀W₀ in our tests.", "With spin–orbit coupling a gap in r²SCAN+rVV10 is usually too narrow, so it needn't be nearer the real one than the gap without."], "caution": "Some of these results are doubtful; see the notes after them.", "structure": {"cell": {"a": 7.924, "c": 5.12}, "sites": [["Hg", "1a", 0, 0, 0], ["H", "12j", 0.0808, 0.3578, 0.2647], ["Cl", "2d", "1/3", "2/3", 0.8159], ["O", "2d", "1/3", "2/3", 0.0985], ["O", "6i", 0.1371, 0.8629, 0.2749], ["O", "6i", 0.4329, 0.5671, 0.7206]], "relaxed_in": "r²SCAN+rVV10", "starting_structure": "a calculated one from the Materials Project"}, "values": {"refractive_index_at_long_wavelengths": 1.57, "electronic_permittivity": 2.47, "refractive_index_at_589_nm": 1.58, "refractive_index_at_589_nm_by_polarisation": {"across c": 1.59, "along c": 1.57}, "birefringence_at_long_wavelengths": 0.025, "birefringence_at_589_nm": 0.023, "abbe_number": 68, "onset_of_direct_absorption_at_1_per_μm_eV": 6.18, "onset_above_band_gap_eV": 0.54, "onset_of_direct_absorption_at_10_per_μm_eV": 6.5, "direct_absorption_at_589_nm_per_μm": 0, "efficiency_of_an_ideal_solar_cell_0.5_μm_thick_by_direct_absorption_percent": 0.0}, "measured": ["Measured on Hg(ClO4)2(H2O)6 (phase not stated): refractive index 1.511 (at 589 nm, middle principal value).", "Measured on Hg(ClO4)2(H2O)6 (phase not stated): refractive index 1.511 (at 589 nm, in the basal plane).", "Measured on Hg(ClO4)2(H2O)6 (phase not stated): refractive index 1.509 (at 589 nm, along c).", "Measured on Hg(ClO4)2(H2O)6 (phase not stated): refractive index 1.509 (at 589 nm, least principal value)."], "ground_state": {"method": "r²SCAN+rVV10", "program": "dft", "energy_above_hull_meV_per_atom": 79, "magnetic_order": "none"}, "notes_on_the_results": {"notes": ["Every transition is moved up by 1.40 eV, which makes the least direct gap 5.64 eV, as in HSE06. That is also its band gap.", "The transition across r²SCAN+rVV10's least direct gap, at Γ, is forbidden or nearly so: its Kane energy 2|p|²/m is under 0.01 eV. The first transition at that point whose mean Kane energy is 1 eV or more lies 0.55 eV higher.", "Direct absorption that is under 1 per μm, but can still matter in a thick piece, begins at the least direct gap of 5.64 eV.", "Some polarisation reaches 1 per μm at 6.16 eV, and at 7.25 eV all of them do, a spread of 1.09 eV. By axis, it is first reached at 7.25 eV across c and 6.16 eV along c.", "Up to 13 eV, the mean ε₂, smoothed by 0.1 eV, has 5 peaks, of which the lowest in energy and the most prominent are 0.41 at 6.7 eV, 3.1 at 9.7 eV, 3.0 at 10.3 eV and 2.7 at 12.0 eV.", "Spin–orbit coupling, which is left out, narrows the least direct gap by 0.10 eV, and may move the onsets by as much."]}, "run_times": {"this_property": ["HSE06 single point with band energies (29 atoms, 36 k-points, bands at 2 k-points): 29 s on 16 vCPUs (AMD EPYC).", "r²SCAN+rVV10 single point with independent-particle optics (29 atoms, 72 k-points, 134 bands, k·p interpolation between the k-points): 47 s on 4 vCPUs (AMD EPYC).", "r²SCAN+rVV10 single point with independent-particle optics (29 atoms, 72 k-points, 1 k-point for the optics, 44 empty bands): 24 s on 4 vCPUs (Intel Xeon).", "Together these used 12 vCPU-minutes."]}}